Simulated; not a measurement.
{"formula": "SrRh3As2", "space_group": "C2/m", "property": "electric field gradients and quadrupole couplings", "method": {"name": "r²SCAN", "program": "dft", "known_error": "In our tests on 74 crystals, 83 quadrupole couplings of various elements lay typically 10% from the measured ones, and within 25% four times in five, though small ones can be far off."}, "notes": ["The gradients are for atoms at rest. Vzz is the tensor's principal value of largest size. A coupling is the size of eQVzz/h, for the isotope's tabulated quadrupole moment Q (Stone, IAEA, INDC(NDS)-0833, 2021). A site's number counts its element's sites in the structure's order."], "caution": "Some of these results are doubtful; see the notes after them.", "values": {"sites": {"Sr1": {"Vzz_1e21_V_per_m2": -6.48, "asymmetry": 0.01, "isotope": "87Sr", "quadrupole_coupling_size_MHz": 47.8, "highest_NQR_line_MHz": 7.97}, "Sr2": {"Vzz_1e21_V_per_m2": -2.84, "asymmetry": 0.08, "isotope": "87Sr", "quadrupole_coupling_size_MHz": 21.0, "highest_NQR_line_MHz": 3.49}, "Rh1": {"Vzz_1e21_V_per_m2": 3.29, "asymmetry": 0.73}, "Rh2": {"Vzz_1e21_V_per_m2": -2.98, "asymmetry": 0.27}, "Rh3": {"Vzz_1e21_V_per_m2": 1.59, "asymmetry": 0.89}, "Rh4": {"Vzz_1e21_V_per_m2": -3.11, "asymmetry": 0.65}, "Rh5": {"Vzz_1e21_V_per_m2": -3.95, "asymmetry": 0.85}, "As1": {"Vzz_1e21_V_per_m2": 4.81, "asymmetry": 0.91, "Vzz_axis": "at 76° to its shortest bond (to Rh)", "isotope": "75As", "quadrupole_coupling_size_MHz": 36.2, "highest_NQR_line_MHz": 20.4}, "As2": {"Vzz_1e21_V_per_m2": 6.05, "asymmetry": 0.45, "Vzz_axis": "along b", "isotope": "75As", "quadrupole_coupling_size_MHz": 45.5, "highest_NQR_line_MHz": 23.5}, "As3": {"Vzz_1e21_V_per_m2": -5.1, "asymmetry": 0.47, "Vzz_axis": "along b", "isotope": "75As", "quadrupole_coupling_size_MHz": 38.3, "highest_NQR_line_MHz": 19.9}}}, "structure": {"cell": {"a": 16.427, "b": 4.018, "c": 10.015, "beta": 107.32}, "sites": [["Sr", "2a", 0, 0, 0], ["Sr", "4i", 0.1582, 0, 0.7], ["Rh", "2d", 0, 0.5, 0.5], ["Rh", "4i", 0.043, 0, 0.3289], ["Rh", "4i", 0.2181, 0, 0.3975], ["Rh", "4i", 0.3197, 0, 0.0357], ["Rh", "4i", 0.3716, 0, 0.7876], ["As", "4i", 0.1955, 0, 0.1296], ["As", "4i", 0.3615, 0, 0.5459], ["As", "4i", 0.4638, 0, 0.2228]], "relaxed_in": "r²SCAN", "starting_structure": "a calculated one from the Alexandria database"}, "ground_state": {"method": "r²SCAN", "program": "dft", "energy_above_hull_meV_per_atom": 3, "magnetic_order": "none"}, "notes_on_the_results": {"notes": ["By Löwdin's projections, As1's p orbital along the axis of Vzz holds 1.15 electrons, and the two across it 1.19 each on average; As2's p orbital along the axis of Vzz holds 1.16 electrons, and the two across it 1.16 each on average; As3's p orbital along the axis of Vzz holds 1.19 electrons, and the two across it 1.16 each on average. These counts move charge from anions to cations, so they compare only between sites with like neighbours, and to about 0.03 electron. In our tests an imbalance of under 0.2 electron followed the gradient poorly.", "At Sr1, Sr2, Rh1, Rh2, Rh3, Rh4 and Rh5, a coarser mesh of k-points may change the gradient by up to a quarter, or by 0.04 × 10²¹ V/m² where it is small.", "Where the asymmetry is near 1, Vzz's sign and axis say little."]}, "run_times": {"this_property": ["r²SCAN single point with electric field gradients, 2 runs (18 atoms): 32 s (288 k-points) and 46 s (768 k-points) on 16 vCPUs.", "r²SCAN single point (18 atoms, 288 k-points): 29 s on 16 vCPUs (AMD EPYC).", "Together these used 29 vCPU-minutes."]}}